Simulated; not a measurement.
{"formula": "LiBaNpSe3", "space_group": "Cmcm", "property": "Mössbauer parameters", "of": {"nucleus": "237Np"}, "method": {"name": "r²SCAN+rVV10", "program": "dft", "known_error": "In our tests its isomer shifts missed 6 measured ones by 6 mm/s on average, of a range of 92."}, "notes": ["The parameters are for atoms at rest. They are calculated with harder PAW data than usual. Velocities are for the γ ray of 59.54 keV. The coupling is eQVzz, for the ground level's tabulated quadrupole moment Q of +3886 mb (Stone, IAEA, INDC(NDS)-0833, 2021).", "The isomer shift is against NpAl₂, from the density at the nucleus by a straight line that is fitted to the measured shifts of 6 sites. So few sites, of which only one is in a metal, make the known error itself unsure. The one of Np(VI) was missed by 16 mm/s when it was left out of the fit. We haven't compared this nucleus's calculated couplings with measured ones.", "Spin–orbit coupling is left out, which can move the gradients at and beside Np. In our tests it moved some heavy elements' by next to nothing, and Bi's in Bi₂Se₃ by over half.", "The gradients are those of the magnetic state, whose order, uneven filling of the orbitals or slight distortion can give a site a gradient or an asymmetry that the structure's symmetry forbids.", "The remaining notes are on the crystal's structure and ground state.", "A partly filled 5f shell has several states in r²SCAN, and a calculation can end in one that is up to 0.1 eV per atom above the lowest, with another gap and another ranking of the magnetic orders.", "The ground state's moments on neptunium are the spins alone, without the orbital moments that spin–orbit coupling brings. The real moments on neptunium, and their order, may be quite different, or they may vanish.", "r²SCAN puts the filled 5f levels of neptunium too high and the empty ones too low, so the real gap may be much wider than r²SCAN's.", "With spin–orbit coupling a gap in r²SCAN+rVV10 is usually too narrow, so it needn't be nearer the real one than the gap without.", "r²SCAN+rVV10 can choose the wrong magnetic order, or give one to a crystal that really has none."], "caution": "The crystal's structure or ground state is in some doubt; see the notes after the results.", "structure": {"cell": {"a": 4.315, "b": 13.913, "c": 10.956}, "sites": [["Li", "4c", 0, 0.4716, 0.25], ["Ba", "4c", 0, 0.747, 0.25], ["Np", "4a", 0, 0, 0], ["Se", "4c", 0, 0.0709, 0.25], ["Se", "8f", 0, 0.3642, 0.0648]], "relaxed_in": "r²SCAN+rVV10", "starting_structure": "a calculated one from the Open Quantum Materials Database"}, "values": {"sites": {"Np": {"isomer_shift_mm_per_s": 23, "quadrupole_coupling_mm_per_s": null}}}, "ground_state": {"method": "r²SCAN+rVV10", "program": "dft", "energy_above_hull_meV_per_atom": 0, "magnetic_order": "ferromagnetic", "kind_of_order_is_decided_in_this_method": false}, "notes_on_the_results": {"notes": ["At Np the calculation gives a quadrupole coupling eQVzz of +16.24 mm/s, from Vzz = +8.30 at 62° to its shortest bond (to Se) and η = 0.36, with Vzz in 10²¹ V/m².", "No quadrupole coupling is given as a value, since the f shell may be partly filled, and this calculation can't be relied on for which of its orbitals are filled.", "No hyperfine field is given, since at Np it usually comes mostly from the 5f electrons' orbital moment, which needs spin–orbit coupling.", "The remaining notes are on the crystal's structure and ground state.", "The magnetic order is undecided, since the lowest states are too close to rank with confidence.", "The gap depends on the order: in r²SCAN+rVV10 and on the same k-points, another state, with opposed spins and no net moment, has a gap that is 0.18 eV wider."]}, "run_times": {"this_property": ["r²SCAN+rVV10 single point with electric field gradients (12 atoms, 144 k-points, spin-polarised, 800 eV cutoff): 14 min on 16 vCPUs (Intel Xeon)."]}}